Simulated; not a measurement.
{"formula": "Fe3Rh2Pd", "space_group": "P4/mmm", "property": "magnetic ground state among collinear orders", "method": {"name": "r²SCAN", "program": "dft", "known_error": "On metals of V to Ni other than oxides and halides in our tests, it told rightly whether a magnet has a net moment or is an antiferromagnet in 82 of 96, made strong magnets' net moments 14% too large on average, and gave moments to 13 of 22 that have no magnetic order. Its competing phases and elements may have used any of our builds. Put on one zero, their energies agreed within 0.13 meV per atom in nine of ten, but about one magnetic run in fifty ended in another state."}, "notes": ["The moments are spins alone, and a site's is that within a sphere whose radius is about 0.4 of its atom's shortest bond.", "A label such as Fe1 counts that element's sites, in the structure's order.", "Moments that are too large can reverse the polarisation's sign, as they do in iron.", "r²SCAN puts the magnetic metals Cr, Fe and Co too low in energy beside many of their compounds, so one that has been made can seem unstable, most of all where that element is among its competing phases.", "In our tests r²SCAN made most magnetic metals' net moments too large, a few by over half. A weak moment can be several times too large, and even a large one may not be real."], "caution": "Some of these results are doubtful; see the notes after them.", "values": {"magnetic_order": "ferromagnetic", "kind_of_order_is_decided_in_this_method": false, "net_moment_μB_per_formula_unit": 12.35, "magnetisation_T": 1.76, "site_moments_μB": {"Fe1": 3.41, "Fe2": 3.41, "Rh": 1.03, "Pd": 0.39}, "spin_polarisation_at_fermi_level_percent": -69, "list_of_orders": [{"order": "parallel spins", "energy_meV_per_magnetic_atom": 0}, {"order": "spins opposed in none of the Fe1–Fe1 pairs at 2.88 Å and all of the Fe2–Fe2 pairs at 3.48 Å", "energy_meV_per_magnetic_atom": 5.3}, {"order": "spins opposed in half of the Fe1–Fe1 pairs at 2.88 Å and none of the Fe2–Fe2 pairs at 3.48 Å", "energy_meV_per_magnetic_atom": 17.7}, {"order": "spins opposed in all of the Fe1–Fe1 pairs at 2.88 Å and all of the Fe2–Fe2 pairs at 3.48 Å", "energy_meV_per_magnetic_atom": 21}]}, "structure": {"cell": {"a": 2.877, "c": 9.876}, "sites": [["Fe", "1a", 0, 0, 0], ["Fe", "2g", 0, 0, 0.3237], ["Rh", "2h", 0.5, 0.5, 0.1605], ["Pd", "1d", 0.5, 0.5, 0.5]], "relaxed_in": "r²SCAN", "starting_structure": "a calculated one from the Alexandria database"}, "ground_state": {"method": "r²SCAN", "program": "dft", "energy_above_hull_meV_per_atom": 54}, "notes_on_the_results": {"notes": ["By their coarse meshes of k-points, the list's energies can be several meV off.", "The polarisation is averaged over about 0.1 eV, and is negative since it favours the minority spin.", "The magnetic order is undecided, since the lowest states are too close to rank with confidence. One of them has opposed spins and no net moment, and the values are for another.", "This is the lowest state found from 20 collinear starts. The list's distances and energies, per Fe, are from rougher runs with fewer k-points, on the structure relaxed from parallel spins. With the two compared states relaxed and with the full k-points, the best other state (spins opposed in half of the Fe1–Fe1 pairs at 2.88 Å and none of Fe2–Fe2 at 3.48 Å) lies 0.1 meV per Fe higher. The list leaves out further states, from +48 up.", "The best other state, which lay at +17.7 meV per Fe in the rougher runs, has relaxed into a structure that differs from the ground state's by a strain of up to 1.7% and shifts of up to 0.05 Å. A start with parallel spins that is relaxed from there reaches no clearly lower form.", "The ground state leaves out spin–orbit coupling, which is strong on Rh, and can change or remove the moments, and with them the order and any gap."]}}